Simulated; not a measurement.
{"material": "KNb₀.₅Sb₀.₅O₃/AgTaO₃ on LSAT(001)", "family": "junctions of perovskite oxides", "design": {"substrate": "LSAT", "face": "001", "first": "KNb0.5Sb0.5O3", "second": "AgTaO3"}, "junction": "KNb₀.₅Sb₀.₅O₃/AgTaO₃ on LSAT(001)", "structure": "perovskite", "substrate": "LSAT", "face": "(001)", "method": {"program": "dft", "version": "0.2.0 for most permittivities and relaxations of superlattices", "settings": "PAW at 520 eV. Each layer is relaxed in r²SCAN as a strained bulk crystal. Its band edges are those of a dielectric-dependent hybrid, which is PBE0 with its share of exact exchange set once to the inverse of the layer's electronic permittivity in r²SCAN. r²SCAN adds the shifts from a finer k-mesh and from spin–orbit coupling. The potentials at the atoms of an r²SCAN superlattice line up the two layers, whose middles are held while the interfaces relax, and the barriers are the mean of its two interfaces'."}, "check_against_measurements": {"summary": "The barrier for holes was compared with five measured junctions (Schafranek et al., 2011; Treske et al., 2015; Baniecki et al., 2017; Kim et al., 2019; Hoffmann et al., 2026), which are too few for a verdict. Two of the five are photoemission values that their authors think 0.3 and 0.4 eV too small, and two more junctions were left out since laboratories disagree. Its mean error was 0.58 eV in a value, more than the measured values' mean size of 0.34 eV, and 0.43 eV in a change between two junctions, which beats predicting no change (0.73 eV) only through one of the five. Two barriers calculated as 1.1 eV were measured as 0.16 and 0.30 eV, and one calculated as −0.54 eV as 0.15 eV. HSE06, which hadn't been chosen beforehand, did better on the same five, with 0.37 eV in a value and 0.16 eV in a change. The barrier for electrons did worse than predicting no change, with a mean error of 1.2 eV on six junctions, whose values were derived from valence offsets and gaps, or from tunnelling fits that their authors call underestimates (Kim et al., 2017 and 2019; Cho et al., 2021). Alloys and the gaps are unchecked.", "properties": {"barrier for holes": {"bar": "missed, with too few cases, an error in a change of 0.43 eV, against a bar of 0.35 and 0.73 for predicting no change, and an error in a value of 0.58 eV, against a bar of 0.17", "least_change_taken_as_resolved": "0.75 eV"}}, "failed": {"barrier for electrons": "an error in a change of 0.83 eV, against a bar of 0.13 and 0.27 for predicting no change"}}, "warnings": "An alloy is one small ordered cell, the interfaces are undoped, and the atoms don't vibrate. Whether a layer could be grown, or would relax its strain, separate or take another structure, is untested. Each bulk layer keeps a centre of inversion, so a ferroelectric is calculated unpolarised. The superlattice's free planes can polarise. In five junctions with a titanate, barring their moves in the plane changed the r²SCAN line-up by up to 0.05 eV. Relaxed in the DFT code's r²SCAN, eleven alloys' lattice constants lay from 0.1% below to 0.8% above the interpolated ones, so an alloy's strains can be out by that much. Two B cations in equal amounts are in rock-salt order, whose gap may be far from a random alloy's. The layers share an AO plane at one interface and a BO₂ plane at the other, and the barriers are the mean of the two. Those planes leave no charge even where the cations' valences differ, so any electron gas is left out.", "definitions": "The barrier for electrons is the second layer's conduction edge less the first's, and that for holes is the first's valence edge less the second's. Of the four methods, the last is the result, and the only one that the check against measurements speaks of. The substrate only sets the lattice in the plane. Strain is positive under tension, against a lattice that in an alloy is interpolated linearly between calculated ones.", "barriers_from_the_first_layer_into_the_second_eV": {"r²SCAN": {"electrons": -0.639, "holes": -0.889}, "HSE06": {"electrons": -0.614, "holes": -0.858}, "dielectric-dependent hybrid": {"electrons": -0.782, "holes": -1.272}, "that hybrid with spin–orbit coupling": {"electrons": -0.8, "holes": -1.328}}, "calculated_alignment": "straddling (type I)", "layers": [{"material": "KNb₀.₅Sb₀.₅O₃", "is_an_ordered_model_of_an_alloy": true, "strains_along_the_cell_vectors_in_the_plane_percent": [-2.95, -2.95], "principal_strains_in_the_plane_percent": [-2.95, -2.95], "strain_along_the_growth_percent": 1.13, "mean_bonds_A": {"Nb–O": 1.961, "Sb–O": 1.956}, "mean_B_O_B_angles_degrees": {"in the plane": 180.0, "across the plane": 180.0}, "electronic_permittivity_r2scan": 4.35, "share_of_exact_exchange": 0.23, "orbitals_of_the_edges_r2scan": {"valence": {"O 2p": 0.999}, "conduction": {"O 2s": 0.22, "O 2p": 0.108, "Nb 4d": 0.338, "Sb 5s": 0.33}}, "gap_eV": {"r²SCAN": 3.588, "HSE06": 4.637, "dielectric-dependent hybrid": 5.197, "that hybrid with spin–orbit coupling": 5.194}, "structure_before_relaxing_A": {"symbols": ["O", "O", "O", "O", "O", "O", "O", "O", "O", "O", "O", "O", "Nb", "Sb", "Sb", "Nb", "K", "K", "K", "K"], "cell": [[5.463, 0.0, 0.0], [0.0, 5.463, 0.0], [0.0, 0.0, 8.104255]], "positions": [[1.229175, 1.502325, -0.202622], [3.960675, 1.229175, 0.202622], [1.502325, 4.233825, -0.202622], [4.233825, 3.960675, 0.202622], [0.273129, 0.0, 2.026064], [2.458371, 2.7315, 2.026064], [1.229175, 1.502325, 4.254749], [3.960675, 1.229175, 3.849506], [1.502325, 4.233825, 4.254749], [4.233825, 3.960675, 3.849506], [-0.273129, 0.0, 6.078191], [3.004629, 2.7315, 6.078191], [0.0, 0.0, 0.0], [2.7315, 2.7315, 0.0], [0.0, 0.0, 4.052127], [2.7315, 2.7315, 4.052127], [2.7315, 0.0, 2.026064], [0.0, 2.7315, 2.026064], [2.7315, 0.0, 6.078191], [0.0, 2.7315, 6.078191]]}, "structure_after_relaxing_A": {"symbols": ["O", "O", "O", "O", "O", "O", "O", "O", "O", "O", "O", "O", "Nb", "Sb", "Sb", "Nb", "K", "K", "K", "K"], "cell": [[5.463, 0.0, 0.0], [0.0, 5.463, 0.0], [1.8e-05, 0.0, 8.049935]], "positions": [[1.36714, 1.367855, 8.049924], [4.095141, 1.367118, 1.3e-05], [1.367877, 4.095882, 8.049922], [4.095878, 4.095145, 1.1e-05], [4e-06, 3e-06, 2.013881], [2.731505, 2.731503, 2.011087], [1.36365, 1.364382, 4.024981], [4.098631, 1.363645, 4.024957], [1.364387, 4.099355, 4.024979], [4.099368, 4.098618, 4.024955], [5.463014, -3e-06, 6.036054], [2.731513, 2.731497, 6.038849], [0.0, -0.0, 0.0], [2.7315, 2.7315, 0.0], [9e-06, -0.0, 4.024968], [2.731509, 2.7315, 4.024968], [2.731481, 6e-06, 2.012492], [2.8e-05, 2.731506, 2.012476], [2.731537, -6e-06, 6.037443], [-1e-05, 2.731494, 6.03746]]}}, {"material": "AgTaO₃", "is_an_ordered_model_of_an_alloy": false, "strains_along_the_cell_vectors_in_the_plane_percent": [-1.64, -1.64], "principal_strains_in_the_plane_percent": [-1.64, -1.64], "strain_along_the_growth_percent": 1.19, "mean_bonds_A": {"Ta–O": 1.981}, "mean_B_O_B_angles_degrees": {"in the plane": 156.6, "across the plane": 167.2}, "electronic_permittivity_r2scan": 6.04, "share_of_exact_exchange": 0.166, "orbitals_of_the_edges_r2scan": {"valence": {"O 2p": 0.416, "Ag 4d": 0.583}, "conduction": {"Ta 5d": 0.999}}, "gap_eV": {"r²SCAN": 2.06, "HSE06": 3.166, "dielectric-dependent hybrid": 3.143, "that hybrid with spin–orbit coupling": 3.065}, "structure_before_relaxing_A": {"symbols": ["O", "O", "O", "O", "O", "O", "O", "O", "O", "O", "O", "O", "Ta", "Ta", "Ta", "Ta", "Ag", "Ag", "Ag", "Ag"], "cell": [[5.463, 0.0, 0.0], [0.0, 5.463, 0.0], [0.0, 0.0, 7.932237]], "positions": [[1.229175, 1.502325, -0.19832], [3.960675, 1.229175, 0.19832], [1.502325, 4.233825, -0.19832], [4.233825, 3.960675, 0.19832], [0.273131, 0.0, 1.983059], [2.458369, 2.7315, 1.983059], [1.229175, 1.502325, 4.164438], [3.960675, 1.229175, 3.767799], [1.502325, 4.233825, 4.164438], [4.233825, 3.960675, 3.767799], [-0.273131, 0.0, 5.949178], [3.004631, 2.7315, 5.949178], [0.0, 0.0, 0.0], [2.7315, 2.7315, 0.0], [0.0, 0.0, 3.966119], [2.7315, 2.7315, 3.966119], [2.7315, 0.0, 1.983059], [0.0, 2.7315, 1.983059], [2.7315, 0.0, 5.949178], [0.0, 2.7315, 5.949178]]}, "structure_after_relaxing_A": {"symbols": ["O", "O", "O", "O", "O", "O", "O", "O", "O", "O", "O", "O", "Ta", "Ta", "Ta", "Ta", "Ag", "Ag", "Ag", "Ag"], "cell": [[5.463, 0.0, 0.0], [0.0, 5.463, 0.0], [0.0, 0.0, 7.947479]], "positions": [[1.105986, 1.62419, 7.787179], [3.837486, 1.10731, 0.1603], [1.625514, 4.35569, 7.787179], [4.357014, 3.83881, 0.1603], [0.216895, 0.048974, 1.98687], [2.514605, 2.780474, 1.98687], [1.105986, 1.62419, 4.134039], [3.837486, 1.10731, 3.81344], [1.625514, 4.35569, 4.134039], [4.357014, 3.83881, 3.81344], [5.246105, -0.048974, 5.960609], [2.948395, 2.682526, 5.960609], [0.0, -0.0, 0.0], [2.7315, 2.7315, 0.0], [0.0, 0.0, 3.97374], [2.7315, 2.7315, 3.97374], [2.727993, -0.049762, 1.98687], [0.003507, 2.681738, 1.98687], [2.735007, 0.049762, 5.960609], [-0.003507, 2.781262, 5.960609]]}}], "superlattice": {"thicknesses_A": {"AgTaO₃": 21.9, "KNb₀.₅Sb₀.₅O₃": 26.2}, "atoms_held": [1, 3, 6, 8, 11, 14, 17, 20, 23, 26, 29, 31, 34, 36, 39, 42, 45, 48, 51, 53, 56, 59, 63, 66, 70, 73, 76, 79, 82, 85, 89, 92, 95, 98, 102, 105, 108, 111, 115, 118], "structure_before_relaxing_A": {"symbols": ["O", "O", "O", "O", "O", "O", "O", "O", "O", "O", "O", "O", "O", "O", "O", "O", "O", "O", "O", "O", "O", "O", "O", "O", "O", "O", "O", "O", "O", "O", "O", "O", "O", "Ta", "Ta", "Ta", "Ta", "Ta", "Ta", "Ta", "Ta", "Ta", "Ta", "Ta", "Ag", "Ag", "Ag", "Ag", "Ag", "Ag", "Ag", "Ag", "Ag", "Ag", "Ag", "O", "O", "O", "O", "O", "O", "O", "O", "O", "O", "O", "O", "O", "O", "O", "O", "O", "O", "O", "O", "O", "O", "O", "O", "O", "O", "O", "O", "O", "O", "O", "O", "O", "O", "O", "O", "O", "O", "O", "Nb", "Nb", "Nb", "Sb", "Sb", "Sb", "Sb", "Sb", "Sb", "Sb", "Nb", "Nb", "Nb", "K", "K", "K", "K", "K", "K", "K", "K", "K", "K", "K", "K", "K"], "cell": [[5.463, 0.0, 0.0], [0.0, 5.463, 0.0], [5.8e-05, 0.0, 48.017856]], "positions": [[1.106044, 1.62419, 47.857556], [1.105986, 1.62419, 7.787179], [1.105986, 1.62419, 15.734658], [3.837486, 1.10731, 8.107779], [3.837486, 1.10731, 16.055258], [1.625572, 4.35569, 47.857556], [1.625514, 4.35569, 7.787179], [1.625514, 4.35569, 15.734658], [4.357014, 3.83881, 8.107779], [4.357014, 3.83881, 16.055258], [0.216895, 0.048974, 1.98687], [0.216895, 0.048974, 9.934349], [0.216895, 0.048974, 17.881828], [2.514605, 2.780474, 1.98687], [2.514605, 2.780474, 9.934349], [2.514605, 2.780474, 17.881828], [1.105986, 1.62419, 4.134039], [1.105986, 1.62419, 12.081518], [1.105986, 1.62419, 20.028997], [3.837486, 1.10731, 3.81344], [3.837486, 1.10731, 11.760919], [3.837486, 1.10731, 19.708398], [1.625514, 4.35569, 4.134039], [1.625514, 4.35569, 12.081518], [1.625514, 4.35569, 20.028997], [4.357014, 3.83881, 3.81344], [4.357014, 3.83881, 11.760919], [4.357014, 3.83881, 19.708398], [5.246105, 5.414026, 5.960609], [5.246105, 5.414026, 13.908088], [2.948395, 2.682526, 5.960609], [2.948395, 2.682526, 13.908088], [2.948395, 2.682526, 21.855567], [-0.0, 0.0, -0.0], [5.463, 0.0, 7.947479], [5.463, 0.0, 15.894958], [2.7315, 2.7315, 7.947479], [2.7315, 2.7315, 15.894958], [5.463, 0.0, 3.97374], [5.463, 0.0, 11.921219], [5.463, 0.0, 19.868698], [2.7315, 2.7315, 3.97374], [2.7315, 2.7315, 11.921219], [2.7315, 2.7315, 19.868698], [2.727993, 5.413238, 1.98687], [2.727993, 5.413238, 9.934349], [2.727993, 5.413238, 17.881828], [0.003507, 2.681738, 1.98687], [0.003507, 2.681738, 9.934349], [0.003507, 2.681738, 17.881828], [2.735007, 0.049762, 5.960609], [2.735007, 0.049762, 13.908088], [5.459493, 2.781262, 5.960609], [5.459493, 2.781262, 13.908088], [5.459493, 2.781262, 21.855567], [1.367126, 1.367855, 23.86804], [1.367144, 1.367855, 31.917975], [1.367162, 1.367855, 39.96791], [4.095146, 1.367118, 23.868064], [4.095164, 1.367118, 31.917999], [4.095182, 1.367118, 39.967934], [4.095141, 1.367118, 1.3e-05], [1.367863, 4.095882, 23.868038], [1.367881, 4.095882, 31.917973], [1.367899, 4.095882, 39.967908], [4.095883, 4.095145, 23.868062], [4.095901, 4.095145, 31.917997], [4.095919, 4.095145, 39.967932], [4.095878, 4.095145, 1.1e-05], [5.463008, 3e-06, 25.881932], [5.463027, 3e-06, 33.931867], [5.463044, 3e-06, 41.981802], [2.73151, 2.731503, 25.879138], [2.731528, 2.731503, 33.929073], [2.731546, 2.731503, 41.979008], [1.363654, 1.364382, 27.893032], [1.363672, 1.364382, 35.942967], [1.363691, 1.364382, 43.992902], [4.098636, 1.363645, 27.893008], [4.098654, 1.363645, 35.942943], [4.098672, 1.363645, 43.992878], [1.364392, 4.099355, 27.89303], [1.36441, 4.099355, 35.942965], [1.364428, 4.099355, 43.9929], [4.099373, 4.098618, 27.893006], [4.099391, 4.098618, 35.942941], [4.099409, 4.098618, 43.992876], [5.463001, 5.462997, 21.85417], [5.463018, 5.462997, 29.904105], [5.463037, 5.462997, 37.95404], [5.463054, 5.462997, 46.003975], [2.731518, 2.731497, 29.9069], [2.731535, 2.731497, 37.956835], [2.731554, 2.731497, 46.00677], [5.463004, 0.0, 23.868051], [5.463022, 0.0, 31.917986], [5.46304, 0.0, 39.967921], [2.731504, 2.7315, 23.868051], [2.731522, 2.7315, 31.917986], [2.73154, 2.7315, 39.967921], [2.7315, 2.7315, -0.0], [5.463014, 0.0, 27.893019], [5.463032, 0.0, 35.942954], [5.46305, 0.0, 43.992889], [2.731514, 2.7315, 27.893019], [2.731532, 2.7315, 35.942954], [2.73155, 2.7315, 43.992889], [2.731486, 6e-06, 25.880543], [2.731503, 6e-06, 33.930478], [2.731522, 6e-06, 41.980413], [3.3e-05, 2.731506, 25.880527], [5.1e-05, 2.731506, 33.930462], [6.9e-05, 2.731506, 41.980397], [2.731524, 5.462994, 21.855559], [2.731542, 5.462994, 29.905494], [2.73156, 5.462994, 37.955429], [2.731577, 5.462994, 46.005364], [5.462995, 2.731494, 29.905511], [5.463013, 2.731494, 37.955446], [5.46303, 2.731494, 46.005381]]}, "structure_after_relaxing_A": {"symbols": ["O", "O", "O", "O", "O", "O", "O", "O", "O", "O", "O", "O", "O", "O", "O", "O", "O", "O", "O", "O", "O", "O", "O", "O", "O", "O", "O", "O", "O", "O", "O", "O", "O", "Ta", "Ta", "Ta", "Ta", "Ta", "Ta", "Ta", "Ta", "Ta", "Ta", "Ta", "Ag", "Ag", "Ag", "Ag", "Ag", "Ag", "Ag", "Ag", "Ag", "Ag", "Ag", "O", "O", "O", "O", "O", "O", "O", "O", "O", "O", "O", "O", "O", "O", "O", "O", "O", "O", "O", "O", "O", "O", "O", "O", "O", "O", "O", "O", "O", "O", "O", "O", "O", "O", "O", "O", "O", "O", "O", "Nb", "Nb", "Nb", "Sb", "Sb", "Sb", "Sb", "Sb", "Sb", "Sb", "Nb", "Nb", "Nb", "K", "K", "K", "K", "K", "K", "K", "K", "K", "K", "K", "K", "K"], "cell": [[5.463, 0.0, 0.0], [0.0, 5.463, 0.0], [5.8e-05, 0.0, 48.017856]], "positions": [[1.186516, 1.548214, 47.962318], [1.105986, 1.62419, 7.787179], [1.098218, 1.628177, 15.741633], [3.837486, 1.10731, 8.107779], [3.820258, 1.090768, 16.015944], [1.542068, 4.269342, 47.955104], [1.625514, 4.35569, 7.787179], [1.62576, 4.35518, 15.763369], [4.357014, 3.83881, 8.107779], [4.362666, 3.827007, 16.055645], [0.131638, 0.019647, 1.992956], [0.216895, 0.048974, 9.934349], [0.154513, 0.08308, 17.873702], [2.590508, 2.763645, 1.984361], [2.514605, 2.780474, 9.934349], [2.562488, 2.73033, 17.882552], [1.106228, 1.614175, 4.10158], [1.105986, 1.62419, 12.081518], [1.113824, 1.622315, 20.034852], [3.827653, 1.078487, 3.852837], [3.837486, 1.10731, 11.760919], [3.846332, 1.126567, 19.762876], [1.634975, 4.347972, 4.103883], [1.625514, 4.35569, 12.081518], [1.604373, 4.347332, 19.870194], [4.378295, 3.808008, 3.856629], [4.357014, 3.83881, 11.760919], [4.332232, 3.868023, 19.799255], [5.264484, 5.412372, 5.96628], [5.246105, 5.414026, 13.908088], [2.928849, 2.679882, 5.956676], [2.948395, 2.682526, 13.908088], [2.830224, 2.755292, 21.870967], [0.013477, 0.002064, 0.008147], [5.463, 0.0, 7.947479], [5.456601, 0.001251, 15.892383], [2.7315, 2.7315, 7.947479], [2.732311, 2.726839, 15.890888], [5.464501, -0.012619, 3.978934], [5.463, 0.0, 11.921219], [5.464084, 0.011673, 19.863178], [2.742086, 2.718744, 3.972963], [2.7315, 2.7315, 11.921219], [2.718096, 2.739601, 19.863886], [2.730979, 5.432625, 1.977392], [2.727993, 5.413238, 9.934349], [2.728271, 5.432566, 17.875707], [0.007313, 2.698193, 1.97784], [0.003507, 2.681738, 9.934349], [0.003524, 2.707044, 17.903142], [2.73745, 0.031981, 5.961127], [2.735007, 0.049762, 13.908088], [5.462994, 2.764848, 5.960588], [5.459493, 2.781262, 13.908088], [5.451921, 2.755827, 21.888831], [1.469517, 1.271091, 23.860694], [1.367144, 1.367855, 31.917975], [1.367463, 1.369031, 39.965814], [4.202613, 1.472819, 23.872908], [4.095164, 1.367118, 31.917999], [4.095461, 1.368532, 39.970716], [3.904841, 1.1794, 0.067446], [1.266439, 3.991498, 23.830685], [1.367881, 4.095882, 31.917973], [1.367965, 4.096903, 39.965379], [3.990723, 4.207056, 23.933146], [4.095901, 4.095145, 31.917997], [4.095846, 4.096531, 39.970305], [4.276353, 3.910702, 0.060582], [5.483129, 0.005563, 25.891749], [5.463027, 3e-06, 33.931867], [5.471247, 0.001431, 41.981573], [2.719308, 2.728685, 25.881726], [2.731528, 2.731503, 33.929073], [2.72431, 2.734732, 41.977656], [1.356911, 1.376239, 27.908248], [1.363672, 1.364382, 35.942967], [1.37425, 1.358828, 43.999324], [4.092041, 1.357458, 27.894474], [4.098654, 1.363645, 35.942943], [4.110231, 1.37917, 43.972557], [1.376378, 4.110246, 27.903502], [1.36441, 4.099355, 35.942965], [1.354914, 4.093204, 44.002329], [4.110481, 4.091217, 27.893643], [4.099391, 4.098618, 35.942941], [4.088248, 4.114132, 43.975748], [5.413395, 5.424742, 21.864484], [5.461619, 5.463147, 29.906872], [5.463037, 5.462997, 37.95404], [5.427976, 5.468754, 46.005399], [2.735395, 2.73322, 29.909732], [2.731535, 2.731497, 37.956835], [2.76851, 2.729442, 46.007712], [5.459099, 0.000696, 23.872696], [5.463022, 0.0, 31.917986], [5.464026, 0.001115, 39.968546], [2.736863, 2.735807, 23.871106], [2.731522, 2.7315, 31.917986], [2.7315, 2.732736, 39.966262], [2.728316, 2.731411, 0.000984], [5.465648, 0.002208, 27.897491], [5.463032, 0.0, 35.942954], [5.462715, 0.00439, 43.994167], [2.732218, 2.733448, 27.898235], [2.731532, 2.7315, 35.942954], [2.735295, 2.73539, 43.987943], [2.732789, 0.00655, 25.903397], [2.731503, 6e-06, 33.930478], [2.732232, 0.002979, 41.977396], [0.001461, 2.735263, 25.890326], [5.1e-05, 2.731506, 33.930462], [0.000554, 2.734366, 41.977431], [2.728416, 5.48006, 21.901659], [2.732705, 5.464035, 29.908582], [2.73156, 5.462994, 37.955429], [2.732197, 5.473613, 45.97313], [5.463921, 2.732596, 29.908358], [5.463013, 2.731494, 37.955446], [5.465128, 2.744605, 45.972947]]}}, "run_times": ["r²SCAN relaxation of a strained layer in the DFT code, 4 runs (20 atoms): 43 to 71 s each on 16 vCPUs (Intel Xeon).", "r²SCAN bands and permittivity of a strained layer in the DFT code, 2 runs (20 atoms): 38 to 62 s each on 16 vCPUs (AMD EPYC).", "r²SCAN, HSE06, dielectric-dependent hybrid and spin–orbit levels of a strained layer in the DFT code, 2 runs (20 atoms): 123 to 695 s each on 16 vCPUs (Intel Xeon).", "r²SCAN relaxation of the superlattice (120 atoms): 403 s on 16 vCPUs (Intel Xeon)."]}